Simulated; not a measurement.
{"formula": "V6Mn5Ir", "space_group": "Immm", "property": "electric field gradients and quadrupole couplings", "method": {"name": "r²SCAN", "program": "dft", "known_error": "These runs use the DFT code's usual PAW data, as the ground state did."}, "notes": ["The gradients are for atoms at rest. Vzz is the tensor's principal value of largest size. A coupling is the size of eQVzz/h, for the isotope's tabulated quadrupole moment Q (Stone, IAEA, INDC(NDS)-0833, 2021). A site's number counts its element's sites in the structure's order.", "Spin–orbit coupling is left out, which can move the gradients at and beside Ir. In our tests it moved some heavy elements' by next to nothing, and Bi's in Bi₂Se₃ by over half.", "The gradients are those of the magnetic state, whose order, uneven filling of the orbitals or slight distortion can give a site a gradient or an asymmetry that the structure's symmetry forbids. Where it makes a site's atoms differ, the largest is given. An NQR line leaves out the hyperfine field of that order, which would split it.", "The remaining notes are on the crystal's structure and ground state.", "r²SCAN can give a metal moments that are too large, or that the real one lacks, and can choose the wrong order.", "r²SCAN's large moments on V made several metals' volumes over 5% too large in our tests."], "caution": "Some of these results are doubtful; see the notes after them.", "structure": {"cell": {"a": 4.251, "b": 6.004, "c": 12.742}, "sites": [["V", "4g", 0, 0.2476, 0], ["V", "8l", 0, 0.2509, 0.333], ["Mn", "2b", 0, 0.5, 0.5], ["Mn", "4i", 0, 0, 0.167], ["Mn", "4j", 0.5, 0, 0.3333], ["Ir", "2c", 0.5, 0.5, 0]], "relaxed_in": "r²SCAN", "starting_structure": "a calculated one from the Alexandria database"}, "values": {"sites": {"V1": {"Vzz_1e21_V_per_m2": 0.29, "asymmetry": 0.9, "isotope": "51V", "quadrupole_coupling_size_MHz": 0.365, "highest_NQR_line_MHz": 0.071}, "V2": {"Vzz_1e21_V_per_m2": -0.36, "asymmetry": 0.12, "isotope": "51V", "quadrupole_coupling_size_MHz": 0.451, "highest_NQR_line_MHz": 0.097}, "Mn1": {"Vzz_1e21_V_per_m2": 0.67, "asymmetry": 0.41, "isotope": "55Mn", "quadrupole_coupling_size_MHz": 5.32, "highest_NQR_line_MHz": 1.55}, "Mn2": {"Vzz_1e21_V_per_m2": null}, "Mn3": {"Vzz_1e21_V_per_m2": -0.28, "asymmetry": 0.35, "isotope": "55Mn", "quadrupole_coupling_size_MHz": 2.21, "highest_NQR_line_MHz": 0.649}, "Ir": {"Vzz_1e21_V_per_m2": -1.87, "asymmetry": 0.95, "Vzz_axis": "along a", "isotope": "191Ir", "quadrupole_coupling_size_MHz": 36.9, "highest_NQR_line_MHz": 21.0}}}, "ground_state": {"method": "r²SCAN", "program": "dft", "energy_above_hull_meV_per_atom": 33, "magnetic_order": "ferrimagnetic"}, "notes_on_the_results": {"notes": ["In 10²¹ V/m², Vzz comes out as −0.11 (asymmetry 0.64) at Mn2. That isn't given as a value, since it changes much with the k-points.", "At Ir, a coarser mesh of k-points changes the gradient by 9%.", "By Löwdin's projections in the DFT code, Ir's d orbitals hold 7.95 electrons, and dxy + dx²−y² − (dxz + dyz)/2 − dz² is −0.01, with z along the axis of Vzz. These counts move charge from anions to cations, so they compare only between sites with like neighbours, and to about 0.03 electron. A positive imbalance makes Vzz more positive, but uneven p orbitals, which aren't counted, often outweigh it.", "The gradient at Ir is less sure than the known error says.", "At V1, V2, Mn1 and Mn3, a coarser mesh of k-points may change the gradient by up to a quarter, or by 0.04 × 10²¹ V/m² where it is small.", "Where the asymmetry is near 1, Vzz's sign and axis say little."]}, "run_times": {"this_property": ["r²SCAN single point with electric field gradients (12 atoms, 1,125 k-points, spin-polarised): 2.4 min on 16 vCPUs (Intel Xeon).", "r²SCAN single point with electric field gradients on a coarser k-mesh as a check (12 atoms, 540 k-points, spin-polarised): 2.1 min on 4 vCPUs (Intel Xeon).", "r²SCAN single point (12 atoms, 540 k-points, spin-polarised): 45 s on 16 vCPUs (AMD EPYC).", "Together these used 59 vCPU-minutes."]}}